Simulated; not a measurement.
{"formula": "MnFeGe", "space_group": "P-3m1", "property": "surface energy and work function", "of": {"face": "(0 0 0 1)", "termination": "half a plane of Mn, with Ge at 1.27 Å beneath it as cut"}, "method": {"name": "r²SCAN on a slab", "program": "dft", "known_error": "In our r²SCAN tests on four faces of Fe and Ni, work functions were 0.25 to 1.0 eV too low, and Fe's mean surface energy matched measurement; other magnets' are untested."}, "notes": ["The slab was started in the crystal's magnetic order, and no other was tried at the face.", "The surface stress is rough: in our test on one face of a metal, it went from 0.8 to 1.9 N/m with the mesh and the thickness.", "The moments are sizes, for each element's outermost atoms, however deep those lie. Each is within a sphere whose radius is about 0.4 of its atom's shortest bond, so a change in that bond at the face changes the value by that alone.", "The cut leaves half of one plane on each side, and a face that ends in a whole plane can have very different values.", "The cut breaks 20.3 Mn–Fe (2.87 Å), 20.3 Mn–Ge (2.70 Å), 13.5 Fe–Ge (2.86 Å) and 6.8 Mn–Mn (2.66 Å) bonds per nm², for the two new faces together.", "The slab is bare and stoichiometric. A learned potential (PET-OMat) chose its cut and starting positions, from which r²SCAN relaxed it. A reconstruction may have been missed, and no other thickness was tried.", "The remaining notes are on the crystal's structure and ground state.", "r²SCAN puts the magnetic metals Cr, Fe and Co too low in energy beside many of their compounds, so one that has been made can seem unstable, most of all where that element is among its competing phases.", "r²SCAN can give a metal moments that are too large, or that the real one lacks, and can choose the wrong order.", "r²SCAN's large moments on Mn made several metals' volumes over 5% too large in our tests."], "caution": "The crystal's structure or ground state is in some doubt; see the notes after the results.", "values": {"surface_energy_J_per_m2": 1.18, "work_function_eV": 3.68, "tensile_surface_stress_averaged_over_directions_N_per_m": 1.5, "outer_atoms_move_out_from_slab_middle_A": {"Mn": -0.2}, "moment_within_spheres_of_topmost_atoms_μB": {"Mn": 3.92, "Fe": 2.29}, "their_moment_within_spheres_in_the_crystal_μB": {"Mn": 3.74, "Fe": 1.99}}, "structure": {"cell": {"a": 4.133, "c": 5.323}, "sites": [["Mn", "1a", 0, 0, 0], ["Mn", "1b", 0, 0, 0.5], ["Fe", "2d", "1/3", "2/3", 0.2015], ["Ge", "2d", "1/3", "2/3", 0.7387]], "relaxed_in": "r²SCAN", "starting_structure": "a calculated one from the Open Quantum Materials Database", "slab": {"atoms": 36, "thickness_A": 16.0, "surface_cell": {"a": 4.13, "b": 7.16, "gamma": 90.0}}}, "ground_state": {"method": "r²SCAN", "program": "dft", "energy_above_hull_meV_per_atom": 97, "magnetic_order": "ferrimagnetic"}, "notes_on_the_results": {"notes": ["Another cut of this face gives 1.2 J/m², as the mean of its two sides.", "The remaining notes are on the crystal's structure and ground state.", "The crystal's relaxation began in space group P6_3/mmc with 6 atoms in the primitive cell, and didn't keep that symmetry.", "The crystal lies 97 meV per atom above another structure of this formula, one built by analogy with a form of MnNiGe, in space group Pnma.", "Against the structure on which the magnetic orders were first compared, the lowest one's relaxation strains the crystal by up to 1.3% and shifts atoms by up to 0.26 Å."]}, "run_times": {"this_property": ["The learned potential PET-OMat, first guess at the structure, which DFT may not use (6 atoms): 11 s on 4 vCPUs (Intel Xeon).", "The learned potential PET-OMat, screening and relaxations of candidate slabs, 3 runs (at most 96 atoms): from 28 s (1 face) to 3.7 min (12 faces) on 16 vCPUs, summing to 5.0 min.", "r²SCAN relaxation in a fixed cell, 6 runs (spin-polarised, cell with vacuum): from 2.6 min (18 atoms, 63 k-points, 5 steps) to 2.0 h (48 atoms, 30 k-points, 18 steps) on 16 vCPUs, summing to 3.3 h.", "r²SCAN single point, 11 runs (spin-polarised): from 18 s (6 atoms, 2,548 k-points) to 9.4 min (36 atoms, 77 k-points, cell with vacuum) on 16 vCPUs, summing to 39 min.", "r²SCAN single point (48 atoms, 63 k-points, spin-polarised, cell with vacuum): 11 min on 32 vCPUs (Intel Xeon).", "Together these used 71 vCPU-hours.", "These runs were for 6 cuts of its faces together."]}}